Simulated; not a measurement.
{"formula": "ZnGeN2", "space_group": "Pna2_1", "property": "relaxed structure and ground state", "method": {"name": "r²SCAN+D4", "program": "dft", "in_general": "The crystal is relaxed with density functional theory in a plane-wave PAW code, using r²SCAN+D4, with spin. That is r²SCAN, a meta-GGA functional, with the D4 correction for dispersion forces. DFT starts from a learned potential's guess (PET-MAD or PET-OMat) where that lies near the starting structure, and from the starting structure too where the guess goes far. A few collinear magnetic orders are tried wherever a moment survives, and the relaxation keeps the starting symmetry unless such an order lowers it. All this is at 0 K, for perfectly ordered crystals, without zero-point energy, spin–orbit coupling or a Hubbard U. D4 adds an attraction between pairs of atoms, whose strength goes by their elements, their numbers of neighbours and their estimated charges, and a term for triples. For many elements the pairs' strength can change abruptly with the number of neighbours, which put steps of up to 40 meV per atom in the energies of their measured crystals as we scaled the cells. Such steps turned up with Be, Na, Mg, K, Ca, Cr, Mn, Fe, Co, Ni, Rb, Sr, Tc, Ru, Pd, In, Sn, Cs, Ba, Eu, Re, Os, Tl and Pb, though seldom with some of them. Smaller ones, of up to about 7 meV per atom, also turned up with some of the other elements, most often Mo and W."}, "values": {"volume_Å3_per_atom": 11.25, "density_g_per_cm3": 6.13, "formation_energy_eV_per_atom": -0.398, "band_gap_eV": 2.35, "least_direct_gap_eV": 2.35, "magnetic_order": "none"}, "structure": {"cell": {"a": 5.431, "b": 6.406, "c": 5.172}, "sites": [["Zn", "4a", 0.0835, 0.1246, 0], ["Ge", "4a", 0.0768, 0.6254, 0.0008], ["N", "4a", 0.0663, 0.6103, 0.3598], ["N", "4a", 0.0976, 0.1401, 0.3927]], "relaxed_in": "r²SCAN+D4", "starting_structure": "a measured one from the Crystallography Open Database", "before_relaxation": {"space_group": "Pna2_1", "cell": {"a": 5.454, "b": 6.441, "c": 5.194}, "sites": [["Zn", "4a", 0.083, 0.12, 0], ["Ge", "4a", 0.083, 0.625, 0], ["N", "4a", 0.07, 0.615, 0.365], ["N", "4a", 0.095, 0.14, 0.385]]}}, "measured": ["Measured at an unlisted temperature: a = 5.454 Å, b = 6.441 Å and c = 5.194 Å (Wintenberger et al., Materials Research Bulletin 8, 1049, 1973; COD 1528213). The relaxed volume is 1.4% smaller. In the measured cell, the relaxed fractional coordinates put every atom within 0.05 Å of its measured place."], "notes_on_the_results": {"notes": ["Relaxed ZnGeN₂: space group Pna2_1, 16 atoms in the primitive cell, 11.25 Å³ per atom, 6.13 g/cm³", "Neighbours: Zn has 4 N (1 at 2.02, 1 at 2.03 and 2 at 2.04 Å) [ZnN₄ tetrahedron, angles 107 to 114°]. Ge has 4 N (1 at 1.85 and 3 at 1.86 Å) [GeN₄ tetrahedron]. N1 has 2 Ge at 1.85 and 1.86 Å and 2 Zn at 2.02 and 2.04 Å. N2 has 2 Ge at 1.86 Å and 2 Zn at 2.03 and 2.04 Å. The shortest Zn–Ge distance is 3.12 Å, Ge–Ge 3.15 Å and Zn–Zn 3.16 Å.", "Formation energy: −0.398 eV per atom, from hcp Zn (space group P6_3/mmc), Ge (space group Fd-3m) and N₂ molecules.", "Magnetism: no moments survive from a start with parallel spins.", "Band gap (r²SCAN+D4): 2.35 eV, direct, at Γ."]}, "run_times": {"this_calculation": ["r²SCAN+D4 single point, 2 runs (16 atoms): 12 s (54 k-points, spin-polarised) and 17 s (200 k-points) on 4 vCPUs (AMD EPYC).", "r²SCAN+D4 relaxation (16 atoms, 54 k-points, 5 steps): 10 s on 4 vCPUs (AMD EPYC).", "r²SCAN+D4 single point with band energies (16 atoms, 54 k-points, bands at 93 k-points): 8 s on 16 vCPUs (AMD EPYC).", "r²SCAN+D4 single point with band energies (16 atoms, 54 k-points, bands at 4 k-points): 7 s on 4 vCPUs (AMD EPYC).", "Together these used 5.2 vCPU-minutes."]}}